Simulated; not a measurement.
{"formula": "ZrTi2As", "space_group": "Cmcm", "property": "orbital make-up of the electronic states", "method": {"name": "r²SCAN, with Löwdin's projections of the states", "program": "our DFT code", "known_error": "In our tests on 61 crystals, our DFT code and VASP agreed within 0.05 eV on a centre and 1 point on a share nine times in ten, but another choice of orbitals often changes a share by 10 to 60% of itself, and typically moves a centre by 0.1 eV, or by 0.3 for an early metal's d and 0.7 for a metal's p."}, "notes": ["Our DFT code projects the states on free atoms' orbitals, made orthogonal by Löwdin's method, and our own script averages over energy, so counts and shares are approximate.", "A shell's centre is the mean energy of the middle 80% of its filled states, over all its element's atoms, and its marks are the means around their 10% and 90% points. Its count includes its share of the bonds, so a formally empty shell has one too.", "Energies are from the Fermi level, and states are counted down to −17 eV. A shell may have gaps between its marks, so its centre is a mean and needn't be a level. Weight in a distant band can pull a mark far out, and the centre too.", "Densities of states are of both spins, and are converged to about 5%, except beside narrow peaks and in dips. Those at the Fermi level are averaged over about 0.1 eV, so beside a steep edge they take in its tail.", "The rest of the states lies in shells that aren't named, such as most elements' outer s, or in no orbital, as between the atoms. Most metals' empty p shells aren't projected on, so their neighbours' counts and shares take in part of that weight."], "structure": {"cell": {"a": 3.573, "b": 10.046, "c": 7.946}, "sites": [["Zr", "4c", 0, 0.0549, 0.25], ["Ti", "8f", 0, 0.3614, 0.0413], ["As", "4c", 0, 0.7701, 0.25]], "relaxed_in": "r²SCAN", "starting_structure": "a calculated one from the Alexandria database"}, "values": {"filled_shells": {"Zr 4d": {"electrons_per_atom": 3.2, "centre_eV": -1.54, "lower_mark_eV": -4.8, "upper_mark_eV": -0.4}, "Ti 3d": {"electrons_per_atom": 2.9, "centre_eV": -1.28, "lower_mark_eV": -4.2, "upper_mark_eV": -0.2}, "As 4s": {"electrons_per_atom": 1.5, "centre_eV": -11.96, "lower_mark_eV": -12.4, "upper_mark_eV": -10.1}, "As 4p": {"electrons_per_atom": 3.9, "centre_eV": -4.13, "lower_mark_eV": -5.4, "upper_mark_eV": -2.1}}, "states_at_the_fermi_level_per_eV_per_atom": 0.66, "mean_states_per_eV_per_atom_in_ranges_from_the_fermi_level": {"−1.5 to 0 eV": 1.17, "−0.3 to 0 eV": 0.91, "0 to 0.3 eV": 0.52, "0 to 1.5 eV": 0.84}, "shares_at_the_fermi_level_percent": {"Ti 3d": 71, "Zr 4d": 20, "As 4p": 2, "the rest": 6}, "states_at_the_fermi_level_per_eV_per_atom_of_its_element": {"Zr 4d": 0.54, "Ti 3d": 0.94, "As 4s": 0.009, "As 4p": 0.045}}, "ground_state": {"method": "r²SCAN", "program": "our DFT code", "energy_above_hull_meV_per_atom": 21, "magnetic_order": "none"}, "notes_on_the_results": {"notes": ["Within 1.5 eV of the Fermi level the density of states, per eV and atom and averaged over about 0.1 eV, is highest (1.59) at −0.85 eV. It stays above half of that from −1.43 to −0.08 eV. Within 1.5 eV of the Fermi level it is lowest (0.46) at +0.30 eV."]}, "run_times": {"this_property": ["Our DFT code, r²SCAN single point with density of states (8 atoms, 605 k-points, 3,600-point k-mesh for the density of states): 31 s on 16 vCPUs (AMD EPYC)."]}}